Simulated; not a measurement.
{"formula": "Eu(HF)(BF4)2F", "space_group": "P2_1/m", "property": "Bader charges", "method": {"name": "r²SCAN, with Bader's analysis of the density", "program": "our DFT code", "known_error": "In our tests on over 100 crystals, our DFT code's and VASP's mean charges of an element differed by 0.01 e in the median, and by about 0.3 e at most, in perchlorates, where our DFT code's match a calculation with all the electrons."}, "notes": ["Sites are numbered by element in the order of the structure's list, and are given only where an element's atoms differ by 0.05 e or more.", "A Bader charge is not an oxidation state: in a salt it's usually smaller, and in an alloy it also counts how the atoms share the space.", "Our own script averages the atoms' charges, and gives any maximum of the density on a bond between two like atoms of a non-metal or metalloid to those atoms.", "The remaining notes are on the crystal's structure and ground state.", "r²SCAN puts Eu's filled 4f levels too high, which narrows the gap of a compound of divalent Eu or closes it, and its volume can be 5% too small. It also binds trivalent Eu too weakly, by about 0.6 eV for each Eu atom beyond its usual error, in our test against measurement.", "Beside the open 4f shell of trivalent Ce, Eu or Yb, the gap in r²SCAN usually opens at the 4f levels, and was 4 to 8 times too narrow in our tests on five oxides.", "r²SCAN can choose the wrong magnetic order, or give one to a crystal that really has none."], "caution": "The crystal's structure or ground state is in some doubt; see the notes after the results.", "structure": {"cell": {"a": 7.063, "b": 5.773, "c": 8.676, "beta": 113.14}, "sites": [["Eu", "2e", 0.2317, 0.25, 0.155], ["B", "2e", 0.4208, 0.25, 0.8098], ["B", "2e", 0.7403, 0.25, 0.5498], ["H", "2e", 0.9397, 0.25, 0.3544], ["F", "2a", 0, 0, 0], ["F", "2e", 0.2756, 0.25, 0.8842], ["F", "2e", 0.3301, 0.25, 0.6401], ["F", "2e", 0.5692, 0.25, 0.3975], ["F", "2e", 0.9198, 0.25, 0.5199], ["F", "2e", 0.9421, 0.25, 0.2444], ["F", "4f", 0.2631, 0.5527, 0.3567], ["F", "4f", 0.4507, 0.5521, 0.1315]], "relaxed_in": "r²SCAN", "starting_structure": "a guess, made by putting other elements into another crystal's structure, and relaxing or resizing it with learned potentials"}, "values": {"mean_charges_e": {"Eu": 2.42, "B": 2.53, "H": 0.77, "F": -0.82}, "charges_of_unlike_sites_e": {"F1": -0.74, "F2": -0.84, "F3": -0.85, "F4": -0.85, "F5": -0.83, "F6": -0.77, "F7": -0.84, "F8": -0.84}, "mean_basin_volumes_Å3": {"Eu": 14.0, "B": 1.0, "H": 0.9, "F": 14.5}}, "ground_state": {"method": "r²SCAN", "program": "our DFT code", "energy_above_hull_meV_per_atom": 0, "magnetic_order": "ferromagnetic", "kind_of_order_is_decided_in_this_method": false}, "notes_on_the_results": {"notes": ["The remaining notes are on the crystal's structure and ground state.", "Its Eu has a moment of about 6 μB, which marks it as trivalent, or nearly so. The real trivalent ion has no moment in its ground state, since its orbital moment, which is left out here, cancels its spin. r²SCAN also puts its one empty majority-spin 4f level at or just above the Fermi level, which closes any real gap or makes it far too narrow.", "The magnetic order is undecided, since the lowest states are too close to rank with confidence."]}, "run_times": {"this_property": ["Our DFT code, r²SCAN single point with Bader charges (28 atoms, 192 k-points, spin-polarised): 85 s on 16 vCPUs (Intel Xeon)."]}}